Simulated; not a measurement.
{"formula": "Sc2MgBi", "space_group": "P4/mmm", "property": "Bader charges", "method": {"name": "r²SCAN, with Bader's analysis of the density", "program": "our DFT code", "known_error": "In our tests on over 100 crystals, our DFT code's and VASP's mean charges of an element differed by 0.01 e in the median, and by about 0.3 e at most, in perchlorates, where our DFT code's match a calculation with all the electrons."}, "notes": ["A Bader charge is not an oxidation state: in a salt it's usually smaller, and in an alloy it also counts how the atoms share the space.", "Our own script averages the atoms' charges, and gives any maximum of the density on a bond between two like atoms of a non-metal or metalloid to those atoms.", "Electrons between the atoms, as in an electride, count as an atom's unless the density has a maximum there.", "The values leave out spin–orbit coupling.", "The remaining notes are on the crystal's structure and ground state.", "r²SCAN can give a metal moments that are too large, or that the real one lacks, and can choose the wrong order."], "caution": "The crystal's structure or ground state is in some doubt; see the notes after the results.", "structure": {"cell": {"a": 3.88, "c": 6.32}, "sites": [["Sc", "2g", 0, 0, 0.2594], ["Mg", "1c", 0.5, 0.5, 0], ["Bi", "1d", 0.5, 0.5, 0.5]], "relaxed_in": "r²SCAN", "starting_structure": "a calculated one from the Alexandria database"}, "values": {"mean_charges_e": {"Sc": 1.04, "Mg": -0.14, "Bi": -1.94}, "mean_basin_volumes_Å3": {"Sc": 16.3, "Mg": 22.6, "Bi": 39.9}}, "ground_state": {"method": "r²SCAN", "program": "our DFT code", "energy_above_hull_meV_per_atom": 89, "magnetic_order": "antiferromagnetic"}, "notes_on_the_results": {"notes": ["The remaining notes are on the crystal's structure and ground state.", "The ground state's bands, in r²SCAN, touch or overlap only slightly, and that functional can close a real gap."]}, "run_times": {"this_property": ["Our DFT code, r²SCAN single point with Bader charges (8 atoms, 1,152 k-points, spin-polarised): 24 s on 16 vCPUs (AMD EPYC)."]}}